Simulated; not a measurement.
{"formula": "C22H13ClN2", "space_group": "P-1", "property": "spin–orbit splittings at the band edges", "method": {"name": "r²SCAN with spin–orbit coupling", "program": "dft", "known_error": "In our tests on 11 semiconductors with no atom heavier than tellurium, r²SCAN's split-off energies were typically 5% under the measured ones (in Carrier and Wei, arXiv:cond-mat/0403409), while its gaps are usually too narrow, and its spin splittings have had only one test against measurement (Sakano et al., arXiv:1205.3005)."}, "notes": ["The bands, and so the gap, were made self-consistent with spin–orbit coupling, with no atom moved.", "The crystal has an inversion, which with time reversal keeps every level twofold, so no band's spins are split.", "Coordinates of k are in the reciprocal axes of the conventional cell.", "The remaining notes are on the crystal's structure and ground state.", "In a crystal of molecules, the gap in r²SCAN+rVV10 was typically 35 to 45% narrower than by G₀W₀ in our tests."], "values": {"r²SCAN_gap_without_the_coupling_eV": 2.16, "r²SCAN_gap_with_the_coupling_eV": 2.16, "valence_top_at": "zone-boundary point k = (0, 0.5, 0.5)", "conduction_bottom_at": "zone-boundary point k = (0.5, 0, 0)", "valence_spin_splitting_meV": 0, "valence_spin_splitting_coefficient_α_eV_Å": 0, "conduction_spin_splitting_meV": 0, "conduction_spin_splitting_coefficient_α_eV_Å": 0}, "structure": {"cell": {"a": 8.771, "b": 9.695, "c": 10.744, "alpha": 71.72, "beta": 81.68, "gamma": 63.86}, "sites": [["C", "2i", 0.0097, 0.2158, 0.3643], ["C", "2i", 0.0158, 0.5848, 0.1375], ["C", "2i", 0.0191, 0.8206, 0.166], ["C", "2i", 0.037, 0.0607, 0.7675], ["C", "2i", 0.0551, 0.2878, 0.8085], ["C", "2i", 0.071, 0.9644, 0.7066], ["C", "2i", 0.1038, 0.8574, 0.6318], ["C", "2i", 0.1589, 0.5645, 0.057], ["C", "2i", 0.1604, 0.8021, 0.0812], ["C", "2i", 0.1702, 0.6467, 0.4947], ["C", "2i", 0.1747, 0.1721, 0.2946], ["C", "2i", 0.1947, 0.1559, 0.1677], ["C", "2i", 0.2173, 0.53, 0.4275], ["C", "2i", 0.2294, 0.6748, 0.027], ["C", "2i", 0.271, 0.7327, 0.4805], ["C", "2i", 0.3159, 0.1493, 0.3582], ["C", "2i", 0.3527, 0.1183, 0.106], ["C", "2i", 0.3547, 0.5057, 0.344], ["C", "2i", 0.4074, 0.7116, 0.3901], ["C", "2i", 0.4449, 0.6005, 0.3239], ["C", "2i", 0.4742, 0.1092, 0.2974], ["C", "2i", 0.4928, 0.0937, 0.1709], ["H", "2i", 0.0381, 0.5016, 0.8392], ["H", "2i", 0.0862, 0.1771, 0.1156], ["H", "2i", 0.1636, 0.2742, 0.7427], ["H", "2i", 0.1419, 0.4627, 0.4402], ["H", "2i", 0.2161, 0.4611, 0.0192], ["H", "2i", 0.2173, 0.8858, 0.063], ["H", "2i", 0.3001, 0.1613, 0.4568], ["H", "2i", 0.3398, 0.66, 0.9631], ["H", "2i", 0.3652, 0.1113, 0.006], ["H", "2i", 0.3924, 0.4172, 0.2911], ["H", "2i", 0.3835, 0.9365, 0.8766], ["H", "2i", 0.4179, 0.9079, 0.6516], ["H", "2i", 0.4786, 0.7827, 0.3757], ["N", "2i", 0.0277, 0.6794, 0.5696], ["N", "2i", 0.2382, 0.8342, 0.5527], ["Cl", "2i", 0.3902, 0.4263, 0.7902]], "relaxed_in": "r²SCAN+rVV10", "starting_structure": "a measured one from the Crystallography Open Database"}, "ground_state": {"method": "r²SCAN+rVV10", "program": "dft", "energy_above_hull_meV_per_atom": 288, "magnetic_order": "none"}, "notes_on_the_results": {"notes": ["Without the coupling, neither edge is a threefold level that lies clear of the other bands, so no split-off energy is given.", "The remaining notes are on the crystal's structure and ground state.", "Its volume ends 6% smaller than in the measured structure from which it began. The calculation leaves out thermal and zero-point expansion."]}, "run_times": {"this_property": ["r²SCAN single point, 2 runs (76 atoms): 15 s (18 k-points) and 21 s (60 k-points) on 16 vCPUs.", "r²SCAN single point with band energies, 2 runs (76 atoms, 18 k-points): 14 s (bands at 31 k-points) and 26 s (bands at 65 k-points) on 16 vCPUs (AMD EPYC).", "r²SCAN+SOC single point with band energies (76 atoms, 18 k-points, with a search for the band edges over many further k-points): 33 s on 16 vCPUs (AMD EPYC).", "Together these used 29 vCPU-minutes."]}}